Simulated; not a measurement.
{"formula": "K3Cu2Br2Cl5", "space_group": "I4/mmm", "property": "relaxed structure and formation energy", "method": {"name": "r²SCAN+rVV10", "program": "dft"}, "notes": ["A learned potential took the relaxation's first steps, and DFT finished it. No distortion of lower symmetry was looked for, except any that an order of spins or orbitals brings, so the crystal may be unstable against one.", "The hull is built from a list of measured and predicted phases of these elements, in the same method. Most of those were relaxed by a learned potential and then loosely by DFT, which in a few left the potential's cell as it was.", "In our tests the cohesive energies of 22 transition metals missed by 0.4 eV per atom on average, and a compound carries its elements' errors in proportion.", "The states at the Fermi level are averaged over about 0.1 eV.", "A label such as K1 counts that element's sites, in the structure's order.", "The formation energy is relative to bcc K, fcc Cu, solid Br₂ and Cl₂ molecules.", "Our list of phases has no other structure of this formula, so none was compared."], "caution": "Some of these results are doubtful; see the notes after them.", "values": {"formation_energy_eV_per_atom": -1.461, "energy_above_hull_meV_per_atom": 5, "cohesive_energy_eV_per_atom": 3.17, "band_gap_eV": 0.0, "states_at_fermi_level_per_eV_per_atom": 0.21, "unenhanced_sommerfeld_coefficient_mJ_per_K2_per_mol_of_atoms": 0.5, "density_g_per_cm3": 3.31, "volume_Å3_per_atom": 24.29, "magnetic_order": "none", "list_of_orders": [{"order": "no moments", "energy_meV_per_magnetic_atom": 0}, {"order": "spins opposed in all of the Cu–Cu pairs at 4.78 Å and none at 8.61 Å (0.4 μB on Cu)", "energy_meV_per_magnetic_atom": 0.0}, {"order": "spins opposed in all of the Cu–Cu pairs at 4.78 Å and all at 8.61 Å (0.4 μB on Cu)", "energy_meV_per_magnetic_atom": 0.2}], "dimensions_of_bonding": 3, "is_polar": false, "nearest_neighbours_Å": {"Cu–Cl": 2.39, "Cu–Br": 2.54, "K–Cl": 3.22}, "neighbours": {"K1": "12 Cl (8 at 3.33 and 4 at 3.39 Å) [KCl₁₂ cuboctahedron]", "K2": "4 Cl at 3.22 Å and 5 Br (1 at 3.29 and 4 at 3.42 Å)", "Cu": "5 Cl (1 at 2.39 and 4 at 2.40 Å) and 1 Br at 2.54 Å [CuCl₅Br octahedron]", "Br": "1 Cu at 2.54 Å and 5 K (1 at 3.29 and 4 at 3.42 Å)", "Cl1": "2 Cu at 2.39 Å (180° apart) and 4 K at 3.39 Å", "Cl2": "2 Cu at 2.40 Å (176° apart) and 4 K (2 at 3.22 and 2 at 3.33 Å)"}, "shortest_distances_of_other_pairs_Å": {"K–Cu": 3.98}, "lowest_mixture_of_other_formulas": [{"formula": "KCuCl3", "space_group": "P2_1/c", "share_of_atoms": 0.694, "formation_energy_eV_per_atom": -1.425, "structure_is_from": "the Materials Project"}, {"formula": "KBr", "space_group": "Fm-3m", "share_of_atoms": 0.167, "formation_energy_eV_per_atom": -1.979, "structure_is_from": "the Materials Project"}, {"formula": "KCuBr3", "space_group": "P2_1/c", "share_of_atoms": 0.139, "formation_energy_eV_per_atom": -1.048, "structure_is_by_analogy": true}], "energy_above_that_mixture_meV_per_atom": 5}, "structure": {"cell": {"a": 4.793, "c": 25.383}, "sites": [["K", "2a", 0, 0, 0], ["K", "4e", 0, 0, 0.1762], ["Cu", "4e", 0, 0, 0.4059], ["Br", "4e", 0, 0, 0.3056], ["Cl", "2b", 0, 0, 0.5], ["Cl", "8g", 0, 0.5, 0.0912]], "relaxed_in": "r²SCAN+rVV10", "before_relaxation": {"source": "a calculated one from the Alexandria database", "space_group": "I4/mmm", "cell": {"a": 4.905, "c": 25.882}, "sites": [["K", "2a", 0, 0, 0], ["K", "4e", 0, 0, 0.1755], ["Cu", "4e", 0, 0, 0.4066], ["Br", "4e", 0, 0, 0.3077], ["Cl", "2b", 0, 0, 0.5], ["Cl", "8g", 0, 0.5, 0.0908]]}}, "notes_on_the_results": {"notes": ["Through its 1 Br and 5 Cl, Cu shares corners with 5 Cu (Cu–Cl–Cu 176 to 180°). That count leaves out K.", "This is the lowest state found from nine collinear starts. The list's distances and energies, per Cu, are from rougher runs with fewer k-points, on the structure relaxed from parallel spins.", "Its electrons could fill whole bands, but these overlap the next by at least 1.69 eV.", "By the formula's charges, there are holes on its Cu or its anions, which r²SCAN+rVV10 may spread too far. So the real crystal may have moments or a gap, as most other salts with such holes do in our calculations."], "on_the_method": {"known_error": "On compounds with a large volume per atom in our tests, it missed measured formation enthalpies by 0.06 eV per atom and volumes by 1.7% on average. Its competing phases and elements may have used any of our builds. Put on one zero, their energies agreed within 0.13 meV per atom in nine of ten, but about one magnetic run in fifty ended in another state."}}, "run_times": {"relaxation_and_ground_state": ["The learned potential PET-MAD, first guess at the structure, which DFT may not use (12 atoms): 15 s on 4 vCPUs (AMD EPYC).", "r²SCAN+rVV10 single point, 9 runs (12 atoms): from 13 s (128 k-points, light settings) to 29 s (100 k-points, spin-polarised, light settings) on 4 vCPUs (Intel Xeon), summing to 3.0 min.", "r²SCAN+rVV10 single point, 13 runs: from 6 s (12 atoms, 324 k-points) to 46 s (24 atoms, 100 k-points, spin-polarised, light settings) on 16 vCPUs, summing to 4.2 min.", "r²SCAN+rVV10 relaxation, 3 runs (12 atoms, 128 k-points): from 11 s (5 steps) to 24 s (spin-polarised, 2 steps) on 16 vCPUs (Intel Xeon), summing to 57 s.", "r²SCAN+rVV10 single point with band energies (12 atoms, 144 k-points, bands at 87 k-points): 11 s on 16 vCPUs (Intel Xeon).", "Together these used 99 vCPU-minutes."]}}